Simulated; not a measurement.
{"formula": "Ca4Pd3Bi8", "space_group": "P-4m2", "property": "relaxed structure and formation energy", "method": {"name": "r²SCAN+rVV10", "program": "dft"}, "notes": ["A learned potential took the relaxation's first steps, and DFT finished it. No distortion of lower symmetry was looked for, except any that an order of spins or orbitals brings, so the crystal may be unstable against one.", "The values with spin–orbit coupling rest on a further run, with no atom moved. All the others leave it out.", "The hull is built from a list of measured and predicted phases of these elements, in the same method. Most of those were relaxed by a learned potential and then loosely by DFT, which in a few left the potential's cell as it was.", "In our tests the cohesive energies of 22 transition metals missed by 0.4 eV per atom on average, and a compound carries its elements' errors in proportion.", "Without spin–orbit coupling, which lowers free atoms of Tl, Pb, Bi and Po, the cohesive energy is too high.", "The states at the Fermi level are averaged over about 0.1 eV.", "A label such as Ca1 counts that element's sites, in the structure's order.", "The formation energy is relative to fcc Ca, fcc Pd (ferromagnetic in r²SCAN+rVV10, unlike the real metal; the moments lower that metal by about 10 meV per Pd atom) and rhombohedral Bi.", "Our list of phases has no other structure of this formula, so none was compared."], "structure": {"cell": {"a": 4.623, "c": 19.024}, "sites": [["Ca", "2g", 0, 0.5, 0.1176], ["Ca", "2g", 0, 0.5, 0.6119], ["Pd", "1a", 0, 0, 0], ["Pd", "1b", 0.5, 0.5, 0], ["Pd", "1c", 0.5, 0.5, 0.5], ["Bi", "2e", 0, 0, 0.2546], ["Bi", "2f", 0.5, 0.5, 0.251], ["Bi", "2g", 0, 0.5, 0.4258], ["Bi", "2g", 0, 0.5, 0.9185]], "relaxed_in": "r²SCAN+rVV10", "before_relaxation": {"source": "a calculated one from the Alexandria database", "space_group": "P-4m2", "cell": {"a": 4.683, "c": 19.172}, "sites": [["Ca", "2g", 0, 0.5, 0.1153], ["Ca", "2g", 0, 0.5, 0.609], ["Pd", "1a", 0, 0, 0], ["Pd", "1b", 0.5, 0.5, 0], ["Pd", "1c", 0.5, 0.5, 0.5], ["Bi", "2e", 0, 0, 0.2579], ["Bi", "2f", 0.5, 0.5, 0.2497], ["Bi", "2g", 0, 0.5, 0.4237], ["Bi", "2g", 0, 0.5, 0.9174]]}}, "values": {"formation_energy_eV_per_atom": -0.582, "energy_above_hull_meV_per_atom": 58, "cohesive_energy_eV_per_atom": 3.42, "band_gap_eV": 0.0, "states_at_fermi_level_per_eV_per_atom": 0.53, "unenhanced_sommerfeld_coefficient_mJ_per_K2_per_mol_of_atoms": 1.25, "density_g_per_cm3": 8.79, "volume_Å3_per_atom": 27.11, "magnetic_order": "none", "formation_energy_with_spin_orbit_eV_per_atom": -0.575, "band_gap_with_spin_orbit_eV": 0.0, "states_at_fermi_level_with_spin_orbit_per_eV_per_atom": 0.5, "dimensions_of_bonding": 3, "is_polar": false, "nearest_neighbours_Å": {"Pd–Bi": 2.71, "Ca–Pd": 3.14, "Bi–Bi": 3.27}, "neighbours": {"Ca1": "4 Pd at 3.22 Å and 8 Bi (4 at 3.34, 2 at 3.43 and 2 at 3.48 Å) [1 more Bi at 3.79 Å]", "Ca2": "2 Pd at 3.14 Å and 9 Bi at 3.35 to 3.54 Å", "Pd1 and Pd2": "4 Bi at 2.78 Å, 4 Ca at 3.22 Å and 4 Pd at 3.27 Å", "Pd3": "4 Bi at 2.71 Å and 4 Ca at 3.14 Å", "Bi1 and Bi2": "4 Bi at 3.27 Å and 4 Ca at 3.43 to 3.48 Å", "Bi3": "2 Pd at 2.71 Å (117° apart) and 5 Ca (4 at 3.35 and 1 at 3.54 Å)", "Bi4": "4 Pd at 2.78 Å and 4 Ca at 3.34 Å [1 more Ca at 3.79 Å]"}, "lowest_mixture_of_other_formulas": [{"formula": "Ca3Pd4Bi8", "space_group": "Pbam", "share_of_atoms": 0.75, "formation_energy_eV_per_atom": -0.562, "structure_is_from": "the Materials Project"}, {"formula": "Ca11Bi10", "space_group": "I4/mmm", "share_of_atoms": 0.175, "formation_energy_eV_per_atom": -0.98, "structure_is_from": "the Materials Project"}, {"formula": "CaBi2", "space_group": "Cmcm", "share_of_atoms": 0.075, "formation_energy_eV_per_atom": -0.641, "structure_is_from": "the Materials Project"}], "energy_above_that_mixture_meV_per_atom": 58}, "notes_on_the_results": {"notes": ["No moments survive from a start with parallel spins."], "on_the_method": {"known_error": "On compounds with a large volume per atom in our tests, it missed measured formation enthalpies by 0.06 eV per atom and volumes by 1.7% on average. Its competing phases and elements may have used any of our builds. Put on one zero, their energies agreed within 0.13 meV per atom in nine of ten, but about one magnetic run in fifty ended in another state."}}, "run_times": {"relaxation_and_ground_state": ["The learned potential PET-MAD, first guess at the structure, which DFT may not use (15 atoms): 14 s on 4 vCPUs (Intel Xeon).", "r²SCAN+rVV10 single point, 2 runs (15 atoms): 14 s (98 k-points, light settings) and 51 s (32 k-points, spin-polarised) on 4 vCPUs.", "r²SCAN+rVV10 single point, 2 runs (15 atoms): 31 s (98 k-points, spin-polarised, light settings) and 35 s (256 k-points) on 16 vCPUs (Intel Xeon).", "r²SCAN+rVV10 relaxation, 2 runs (15 atoms, 5 steps): 27 s (98 k-points) and 41 s (256 k-points) on 16 vCPUs (Intel Xeon).", "r²SCAN+rVV10 single point with band energies (15 atoms, 128 k-points, bands at 70 k-points): 18 s on 16 vCPUs (AMD EPYC).", "r²SCAN+rVV10 single point with density of states (15 atoms, 50 k-points, 400-point k-mesh for the density of states): 12 s on 16 vCPUs (AMD EPYC).", "r²SCAN+rVV10+SOC single point with density of states (15 atoms, 50 k-points, 400-point k-mesh for the density of states): 80 s on 16 vCPUs (Intel Xeon).", "Together these used 70 vCPU-minutes."]}}